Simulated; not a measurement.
{"material": "Na on O-terminated diamond(110)", "family": "contacts to diamond", "design": {"semiconductor": "diamond", "face": "(110)", "contact": "Na", "termination": "O"}, "name": "Na on O-terminated diamond(110)", "semiconductor": "diamond", "semiconductor_face": "(110)", "contact": "Na", "contact_structure": "bcc", "contact_space_group": "Im-3m", "spin": "none, so any magnetic order is left out", "terminating_element": "O", "segregated_element": null, "method": "Periodic cells of alternating semiconductor and contact, each with two interfaces and its own orientation of the contact, which takes the strain. The learned potential PET-MAD chose each cell's endings and arrangement. Our DFT code then relaxed all but the semiconductor's middle in r²SCAN (PAW, 480 eV). A barrier joins r²SCAN's Fermi level to the bulk's HSE06 band edges through the electrostatic potential in that middle, with spin–orbit coupling in the valence edge. It and the interface energy are means of the cell's two interfaces. The interface energy is against the bulk semiconductor and the strained contact, whose strain energy is the learned potential's, at the chemical potentials given, which are in the middle of any range that is left free, and against the pure element for any added atoms. That with no reservoir has each cell at the potentials that favour it least, of those that the two crystals allow. A relaxation has settled once its forces are under 0.12 eV/Å and the next step promises under 0.03 eV, or once they are under 0.35 eV/Å and two steps have gained under 0.03 eV.", "check_against_measurements": {"summary": "This method failed its comparison with measurements on such contacts. Against published hole barriers of 38 contacts on bare or terminated diamond, it was 0.62 eV off (root mean square), and 0.31 eV too high on average. The difference between two contacts or terminations was 0.66 eV off, which ties with the 0.67 eV of predicting none. Compounds and interface energies are unchecked. That comparison came before terminated faces were made to keep their order, and a rerun of most of those cases was no better. The calculated gap is 5.30 eV, against a measured 5.47 (as quoted by Baumann and Nemanich, Journal of Applied Physics 83, 2072, 1998). So these values are this method's, and aren't known to be a real contact's.", "properties": {}}, "notes": ["with one cell, the barrier is that of the arrangement found, and another search could give a different one", "every interface is clean and at 0 K; the search lets the outer 3 to 4 Å of each crystal mix, which for a reactive metal can take up most or all of the contact, as that may be only 11 Å thick", "the search is short and can miss the lowest arrangement, and the barriers have no image lowering or band bending", "the k-mesh is shifted to leave out the zone's centre, so states at a band's very edge aren't sampled; a negative barrier means that the Fermi level lies in the band, and its size is rough", "VASP supplied the band edges' small steps from the k-mesh to the true extrema, and the spin–orbit shift", "each face has one terminating atom for each of its outer atoms, and the search favoured arrangements that keep that layer on it under the contact"], "electron_barrier_eV": 4.11, "hole_barrier_eV": 1.19, "hse06_band_gap_eV": 5.3, "interface_energy_J_per_m2": 0.05, "interface_energy_with_no_reservoir_J_per_m2": 0.05, "values_are": "means over the cells", "cells_without_a_result": 0, "barrier_standard_error_eV": 0.6, "barrier_standard_error_is": "from the difference between a cell's two interfaces", "chemical_potentials_against_the_elements_eV": {"C": 0.0, "Na": 0.0}, "cells": [{"contact_face": "(110)", "contact_strains_percent": [3.3, 3.3], "area_angstrom2": 26.9, "formula": "C90Na10O12", "electron_barrier_eV": 4.11, "hole_barrier_eV": 1.19, "interface_energy_J_per_m2": 0.05, "rough_electron_barriers_at_the_semiconductors_upper_and_lower_faces_from_the_field_in_its_middle_eV": [3.51, 4.7], "k_mesh": [6, 4, 1], "largest_force_eV_per_angstrom": 0.19, "relaxation_settled": true, "thickest_mixed_layer_angstrom": 0.0, "contact_atoms": 10, "contact_atoms_over_3.6_angstrom_from_the_semiconductors": 6, "structure_from_the_learned_potential": {"lattice_angstrom": [[2.518, 3.561, 0.0], [-5.035, 3.561, 0.0], [2.939, -0.591, 35.792]], "species": ["Na", "Na", "Na", "Na", "O", "O", "O", "O", "O", "O", "C", "C", "C", "C", "C", "C", "C", "C", "C", "C", "C", "C", "C", "C", "C", "C", "C", "C", "C", "C", "C", "C", "C", "C", "C", "C", "C", "C", "C", "C", "C", "C", "C", "C", "C", "C", "C", "C", "C", "C", "C", "C", "C", "C", "C", "C", "C", "C", "C", "C", "C", "C", "C", "C", "C", "C", "C", "C", "C", "C", "C", "C", "C", "C", "C", "C", "C", "C", "C", "C", "C", "C", "C", "C", "C", "C", "C", "C", "C", "C", "C", "C", "C", "C", "C", "C", "C", "C", "C", "C", "O", "O", "O", "O", "O", "O", "Na", "Na", "Na", "Na", "Na", "Na"], "cartesian_positions_angstrom": [[0.66, 3.967, -15.785], [-3.117, 3.967, -15.763], [-0.636, 2.224, -12.286], [-1.899, 5.783, -12.222], [-2.582, 2.585, -11.061], [-3.731, 5.43, -11.052], [-0.874, 0.857, -10.558], [-0.385, 3.6, -10.562], [-4.73, 3.594, -10.426], [-1.572, 4.422, -10.423], [-2.517, 2.392, -9.762], [1.243, 2.067, -9.752], [-0.097, 2.762, -9.405], [-1.178, 1.701, -9.406], [-2.484, 6.289, -9.374], [-1.304, 5.292, -9.374], [-2.534, 3.579, -8.219], [-3.779, 4.446, -8.216], [-0.019, 3.584, -8.147], [1.268, 4.442, -8.146], [-5.024, 3.564, -8.13], [-1.286, 4.451, -8.133], [-2.528, 2.671, -6.951], [1.258, 1.792, -6.943], [-0.003, 2.679, -6.915], [-1.261, 1.793, -6.915], [-1.268, 5.347, -6.901], [-2.516, 6.234, -6.892], [-3.777, 4.451, -5.672], [-2.521, 3.563, -5.672], [-0.006, 3.571, -5.655], [-1.268, 4.46, -5.654], [-1.263, 0.898, -5.659], [-0.005, 0.006, -5.65], [1.258, 1.781, -4.406], [-2.52, 2.67, -4.409], [0.001, 2.672, -4.406], [-1.26, 1.782, -4.401], [-1.262, 5.343, -4.395], [-2.521, 6.233, -4.4], [-2.518, 3.561, -3.147], [-1.259, 4.451, -3.147], [-2.518, 7.121, -3.147], [-3.777, 4.451, -3.147], [0.0, 3.561, -3.147], [-1.259, 0.89, -3.147], [-1.259, 5.341, -1.888], [-2.518, 2.67, -1.888], [-3.777, 5.341, -1.888], [-2.518, 6.231, -1.888], [-1.259, 1.78, -1.888], [0.0, 2.67, -1.888], [-2.518, 3.561, -0.629], [-1.259, 4.451, -0.629], [-2.518, 7.121, -0.629], [-3.777, 4.451, -0.629], [0.0, 3.561, -0.629], [1.259, 4.451, -0.629], [-1.259, 5.341, 0.629], [-2.518, 2.67, 0.629], [-3.777, 5.341, 0.629], [-2.518, 6.231, 0.629], [-1.259, 1.78, 0.629], [0.0, 2.67, 0.629], [-2.518, 3.561, 1.888], [-1.259, 4.451, 1.888], [-2.518, 7.121, 1.888], [-3.777, 4.451, 1.888], [0.0, 3.561, 1.888], [1.259, 4.451, 1.888], [-1.259, 5.341, 3.147], [-2.518, 2.67, 3.147], [-3.777, 5.341, 3.147], [-2.518, 6.231, 3.147], [-1.259, 1.78, 3.147], [0.0, 2.67, 3.147], [1.253, 4.454, 4.379], [0.003, 0.0, 4.393], [0.0, 3.558, 4.406], [-3.776, 4.454, 4.411], [-2.522, 3.567, 4.414], [-1.255, 4.45, 4.426], [-1.27, 1.79, 5.6], [-0.004, 2.665, 5.666], [-2.507, 6.225, 5.659], [-2.51, 2.684, 5.67], [-3.763, 5.335, 5.677], [-1.25, 5.35, 5.715], [1.25, 4.454, 6.772], [-0.011, 0.033, 6.85], [-0.015, 3.57, 6.936], [-3.745, 4.42, 6.951], [-2.482, 3.532, 6.974], [-1.253, 4.445, 7.019], [-1.17, 1.657, 8.008], [-0.029, 2.55, 8.124], [1.222, 1.832, 8.128], [-2.855, 6.573, 8.188], [-2.36, 2.609, 8.235], [-0.977, 5.231, 8.485], [1.613, 4.127, 8.877], [-1.913, 6.139, 9.011], [-2.302, 3.288, 9.368], [-3.904, 4.984, 9.483], [-0.574, 4.592, 9.569], [0.06, 2.7, 9.582], [-1.423, 1.569, 10.82], [-2.291, 4.82, 10.92], [-0.108, 3.33, 14.215], [-3.897, 3.327, 14.213], [-1.409, 1.575, 17.122], [-2.672, 5.136, 17.112]]}, "structure_relaxed_in_r2scan": {"lattice_angstrom": [[2.518, 3.561, 0.0], [-5.035, 3.561, 0.0], [2.953, -0.682, 35.766]], "species": ["Na", "Na", "Na", "Na", "O", "O", "O", "O", "O", "O", "C", "C", "C", "C", "C", "C", "C", "C", "C", "C", "C", "C", "C", "C", "C", "C", "C", "C", "C", "C", "C", "C", "C", "C", "C", "C", "C", "C", "C", "C", "C", "C", "C", "C", "C", "C", "C", "C", "C", "C", "C", "C", "C", "C", "C", "C", "C", "C", "C", "C", "C", "C", "C", "C", "C", "C", "C", "C", "C", "C", "C", "C", "C", "C", "C", "C", "C", "C", "C", "C", "C", "C", "C", "C", "C", "C", "C", "C", "C", "C", "C", "C", "C", "C", "C", "C", "C", "C", "C", "C", "O", "O", "O", "O", "O", "O", "Na", "Na", "Na", "Na", "Na", "Na"], "cartesian_positions_angstrom": [[0.666, 3.967, -15.67], [-3.115, 3.968, -15.618], [-0.628, 2.221, -12.236], [-1.89, 5.784, -12.176], [-2.58, 2.634, -11.037], [-3.715, 5.374, -11.035], [-0.884, 0.867, -10.548], [-0.375, 3.58, -10.548], [-4.75, 3.58, -10.424], [-1.544, 4.429, -10.424], [-2.51, 2.422, -9.718], [1.252, 2.026, -9.717], [-0.079, 2.741, -9.403], [-1.18, 1.704, -9.401], [-2.489, 6.276, -9.372], [-1.288, 5.294, -9.372], [-2.527, 3.561, -8.244], [-3.772, 4.446, -8.245], [-0.014, 3.572, -8.148], [1.267, 4.432, -8.148], [-5.018, 3.564, -8.136], [-1.28, 4.442, -8.137], [-2.528, 2.664, -6.954], [1.265, 1.784, -6.956], [-0.0, 2.666, -6.917], [-1.262, 1.783, -6.92], [-1.269, 5.339, -6.904], [-2.514, 6.233, -6.899], [-3.773, 4.452, -5.678], [-2.519, 3.561, -5.678], [-0.0, 3.56, -5.659], [-1.261, 4.451, -5.656], [-1.26, 0.893, -5.659], [0.002, 0.004, -5.655], [1.261, 1.781, -4.41], [-2.518, 2.67, -4.411], [0.002, 2.671, -4.405], [-1.258, 1.781, -4.404], [-1.259, 5.341, -4.401], [-2.517, 6.233, -4.402], [-2.518, 3.561, -3.147], [-1.259, 4.451, -3.147], [-2.518, 7.121, -3.147], [-3.777, 4.451, -3.147], [0.0, 3.561, -3.147], [-1.259, 0.89, -3.147], [-1.259, 5.341, -1.888], [-2.518, 2.67, -1.888], [-3.777, 5.341, -1.888], [-2.518, 6.231, -1.888], [-1.259, 1.78, -1.888], [0.0, 2.67, -1.888], [-2.518, 3.561, -0.629], [-1.259, 4.451, -0.629], [-2.518, 7.121, -0.629], [-3.777, 4.451, -0.629], [0.0, 3.561, -0.629], [1.259, 4.451, -0.629], [-1.259, 5.341, 0.629], [-2.518, 2.67, 0.629], [-3.777, 5.341, 0.629], [-2.518, 6.231, 0.629], [-1.259, 1.78, 0.629], [0.0, 2.67, 0.629], [-2.518, 3.561, 1.888], [-1.259, 4.451, 1.888], [-2.518, 7.121, 1.888], [-3.777, 4.451, 1.888], [0.0, 3.561, 1.888], [1.259, 4.451, 1.888], [-1.259, 5.341, 3.147], [-2.518, 2.67, 3.147], [-3.777, 5.341, 3.147], [-2.518, 6.231, 3.147], [-1.259, 1.78, 3.147], [0.0, 2.67, 3.147], [1.257, 4.452, 4.379], [0.005, -0.001, 4.398], [0.001, 3.563, 4.405], [-3.773, 4.452, 4.411], [-2.519, 3.566, 4.416], [-1.257, 4.454, 4.427], [-1.274, 1.787, 5.604], [-0.011, 2.663, 5.666], [-2.51, 6.226, 5.663], [-2.514, 2.68, 5.678], [-3.765, 5.336, 5.678], [-1.255, 5.352, 5.709], [1.241, 4.456, 6.782], [-0.016, 0.03, 6.861], [-0.027, 3.571, 6.936], [-3.748, 4.421, 6.953], [-2.483, 3.537, 6.982], [-1.262, 4.46, 7.004], [-1.178, 1.655, 8.026], [-0.036, 2.543, 8.127], [1.215, 1.829, 8.119], [-2.868, 6.565, 8.192], [-2.351, 2.602, 8.276], [-0.997, 5.219, 8.456], [1.576, 4.113, 8.896], [-1.918, 6.148, 9.01], [-2.32, 3.231, 9.44], [-3.926, 4.988, 9.49], [-0.657, 4.488, 9.465], [0.102, 2.563, 9.652], [-1.52, 1.453, 10.82], [-2.286, 4.835, 10.914], [-0.103, 3.22, 14.181], [-3.878, 3.233, 14.17], [-1.395, 1.482, 17.174], [-2.664, 5.054, 17.144]]}}], "run_times": ["structure search with the learned potential PET-MAD (112 atoms): 1,127 s on 16 vCPUs (AMD EPYC).", "r²SCAN relaxation in our DFT code (112 atoms): 371 s on 16 vCPUs (AMD EPYC).", "r²SCAN single point in our DFT code (112 atoms): 133 s on 16 vCPUs (AMD EPYC)."]}